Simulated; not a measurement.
{"formula": "KTlF2", "space_group": "P2_1/m", "property": "Bader charges", "method": {"name": "r²SCAN, with Bader's analysis of the density", "program": "our DFT code", "known_error": "In our tests on over 100 crystals, our DFT code's and VASP's mean charges of an element differed by 0.01 e in the median, and by about 0.3 e at most, in perchlorates, where our DFT code's match a calculation with all the electrons."}, "notes": ["A Bader charge is not an oxidation state: in a salt it's usually smaller, and in an alloy it also counts how the atoms share the space.", "Our own script averages the atoms' charges, and gives any maximum of the density on a bond between two like atoms of a non-metal or metalloid to those atoms.", "The values leave out spin–orbit coupling.", "The remaining notes are on the crystal's structure and ground state.", "Without spin–orbit coupling, the gap in r²SCAN of a halide of Tl or Pb is typically about 10% too narrow.", "With spin–orbit coupling a gap in r²SCAN is usually too narrow, so it needn't be nearer the real one than the gap without."], "structure": {"cell": {"a": 5.41, "b": 5.314, "c": 5.63, "beta": 91.09}, "sites": [["K", "2e", 0.0015, 0.25, 0.2617], ["Tl", "2e", 0.5088, 0.25, 0.7729], ["F", "2e", 0.0337, 0.25, 0.747], ["F", "2e", 0.5028, 0.25, 0.3392]], "relaxed_in": "r²SCAN", "starting_structure": "a calculated one from the Open Quantum Materials Database"}, "values": {"mean_charges_e": {"K": 0.88, "Tl": 0.8, "F": -0.84}, "mean_basin_volumes_Å3": {"K": 19.8, "Tl": 28.3, "F": 16.4}}, "ground_state": {"method": "r²SCAN", "program": "our DFT code", "energy_above_hull_meV_per_atom": 24, "magnetic_order": "none"}, "run_times": {"this_property": ["Our DFT code, r²SCAN single point with Bader charges (8 atoms, 250 k-points): 15 s on 4 vCPUs (Intel Xeon)."]}}